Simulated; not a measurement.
{"formula": "Rb2Na4ZnSn2", "space_group": "C2/m", "property": "band gap", "method": {"name": "HSE06, without phonons or spin–orbit coupling, but for the values that name the coupling", "program": "dft", "known_error": "In our tests HSE06 closed several narrow gaps, of up to 0.3 eV, and an optical one of 0.75 eV. A zero can also be false where the real crystal has a lower symmetry."}, "structure": {"cell": {"a": 13.308, "b": 8.209, "c": 5.775, "beta": 99.76}, "sites": [["Rb", "4i", 0.3803, 0, 0.7778], ["Na", "8j", 0.1462, 0.1987, 0.7177], ["Zn", "2a", 0, 0, 0], ["Sn", "4i", 0.1819, 0, 0.2369]], "relaxed_in": "r²SCAN", "starting_structure": "a calculated one from the Alexandria database"}, "values": {"band_gap_eV": 0.0, "band_gap_with_spin_orbit_eV": 0.0}, "ground_state": {"method": "r²SCAN", "program": "dft", "energy_above_hull_meV_per_atom": 77, "band_gap_eV": 0.0, "band_gap_with_spin_orbit_eV": 0.0, "magnetic_order": "none"}, "notes_on_the_results": {"notes": ["When HSE06 is made self-consistent with spin–orbit coupling, there is still no gap."]}, "run_times": {"this_property": ["HSE06 single point with band energies (9 atoms, 50 k-points, bands at 3 k-points): 61 s on 16 vCPUs (Intel Xeon).", "r²SCAN+SOC single point with band energies (9 atoms, 105 k-points, with a search for the band edges over many further k-points): 61 s on 16 vCPUs (Intel Xeon).", "HSE06+SOC single point with band energies (9 atoms, 50 k-points, bands at 1 k-point): 2.0 min on 32 vCPUs (Intel Xeon).", "Together these used 97 vCPU-minutes."]}}